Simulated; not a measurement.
{"formula": "LiAgPuBr6", "space_group": "P-31c", "property": "electric field gradients and quadrupole couplings", "method": {"name": "r²SCAN+U (U = 1 eV on Pu)", "program": "dft", "known_error": "In our tests on 74 crystals, none a known magnet or with a U, 83 quadrupole couplings lay typically 10% from the measured ones, but small ones can be far off, and in four salts with nearly degenerate d orbitals Fe's Mössbauer splittings were mostly 1.6 to 3 times too large."}, "notes": ["The gradients are for atoms at rest. Vzz is the tensor's principal value of largest size. A coupling is the size of eQVzz/h, for the isotope's tabulated quadrupole moment Q (Stone, IAEA, INDC(NDS)-0833, 2021).", "Spin–orbit coupling is left out, which can move the gradients at and beside Pu. In our tests it moved some heavy elements' by next to nothing, and Bi's in Bi₂Se₃ by over half.", "The gradients are those of the magnetic state, whose order, uneven filling of the orbitals or slight distortion can give a site a gradient or an asymmetry that the structure's symmetry forbids. Where it makes a site's atoms differ, the largest is given. An NQR line leaves out the hyperfine field of that order, which would split it.", "The remaining notes are on the crystal's structure and ground state.", "r²SCAN+U can choose the wrong magnetic order, or give one to a crystal that really has none."], "caution": "Some of these results are doubtful; see the notes after them.", "structure": {"cell": {"a": 6.876, "c": 12.944}, "sites": [["Li", "2c", "1/3", "2/3", 0.25], ["Ag", "2b", 0, 0, 0], ["Pu", "2d", "2/3", "1/3", 0.25], ["Br", "12i", 0.0006, 0.3453, 0.1258]], "relaxed_in": "r²SCAN+U (U = 1 eV on Pu)", "starting_structure": "a calculated one from the Alexandria database"}, "values": {"sites": {"Li": {"Vzz_1e21_V_per_m2": -0.012, "asymmetry": 0.0, "isotope": "7Li", "quadrupole_coupling_size_MHz": 0.012, "highest_NQR_line_MHz": 0.006}, "Ag": {"Vzz_1e21_V_per_m2": -0.66, "asymmetry": 0.0}, "Pu": {"Vzz_1e21_V_per_m2": null}, "Br": {"Vzz_1e21_V_per_m2": 13.6, "asymmetry": 0.99, "isotope": "79Br", "quadrupole_coupling_size_MHz": 102, "highest_NQR_line_MHz": 58.4}}}, "ground_state": {"method": "r²SCAN+U", "program": "dft", "energy_above_hull_meV_per_atom": 16, "magnetic_order": "ferromagnetic", "kind_of_order_is_decided_in_this_method": false}, "notes_on_the_results": {"notes": ["In 10²¹ V/m², Vzz comes out as −15.2 (asymmetry 0.00) at Pu. That isn't given as a value, since the f shell may be partly filled, and this calculation can't be relied on for which of its orbitals are filled.", "By Löwdin's projections, Br's p orbital along the axis of Vzz holds 1.71 electrons, and the two across it 1.83 each on average. These counts move charge from anions to cations, so they compare only between sites with like neighbours, and to about 0.03 electron. In our tests an imbalance of under 0.2 electron followed the gradient poorly.", "Where the asymmetry is near 1, Vzz's sign and axis say little.", "The remaining notes are on the crystal's structure and ground state.", "The ground state's moments on plutonium are the spins alone, without the orbital moments that spin–orbit coupling brings. The real moments on plutonium, and their order, may be quite different, or they may vanish.", "The magnetic order is undecided, since the lowest states are too close to rank with confidence.", "The gap depends on the order: in r²SCAN+U and on the same k-points, another state, with opposed spins and no net moment, has a gap that is 0.05 eV wider.", "The electrons with a U may settle in several states, and this is the lowest that a search found in this cell."]}, "run_times": {"this_property": ["r²SCAN+U single point with electric field gradients (18 atoms, 108 k-points, spin-polarised): 61 s on 16 vCPUs (Intel Xeon).", "r²SCAN+U single point (18 atoms, 108 k-points, spin-polarised): 68 s on 16 vCPUs (Intel Xeon).", "Together these used 34 vCPU-minutes."]}}